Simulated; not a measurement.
{"property": "energy of a planar fault", "host": "Hf", "host_structure": "hcp", "fault": "I1 stacking fault on (0 0 0 1)", "condition": "−2% of biaxial strain", "series": ["The I1 stacking fault on (0 0 0 1) in hcp Hf, by biaxial strain"], "definition": "The energy is the excess over the perfect crystal, for each unit of the fault's area. The strain lies in the fault's plane, and the crystal is free along the normal.", "method": "r²SCAN, with plane waves and PAW, in a periodic cell of 9 atoms with no vacuum, and one fault in its 23 Å. The stacking defines the structure, so none was searched for. The atoms and the cell relaxed along the normal, keeping the threefold symmetry. The plane waves faded out smoothly about a cutoff of 330 eV, with Gaussian smearing of 0.2 eV, and energies are taken to zero width. It was relaxed on 19×19×3 (generalised) k-points, and its energy is on 35×35×5 (generalised). The DFT code's search for lower electronic states ran on each final structure, and included magnetic ones. PBEsol, RPBE and LDA repeated it as single points on r²SCAN's structures, at 300, 300 and 300 eV. The structures were scaled by 0.989 for PBEsol, 1.012 for RPBE and 0.977 for LDA, which brings the pure host to that functional's own volume. There is no spin–orbit coupling, and no vibration or temperature. Neighbours are listed out to 3.81 Å, or to 1.22 times the nearest one's distance if that is more.", "known_errors": "Against measured intrinsic faults in eight fcc metals, three of them from compilations, the median error was 7% (11 mJ/m²) in r²SCAN, 9% in PBEsol and 21% in RPBE. Other stackings weren't checked, nor any hcp metal but Co. Cells half as long again moved 14 faults' energies by 1.2 mJ/m² (0.5%) on average, and at most by 9 (2.5%). A metal's expansion is an estimate, corrected by the finer mesh's stress and a guessed stiffness, and can differ by 0.05 Å from its relaxed structure's. The effect of strain or of carriers hasn't been checked against measurements.", "fault_energy_mJ_per_m2": {"r2SCAN": 193, "PBEsol": 185, "RPBE": 161, "LDA": 198}, "agreement": "The methods agree on the sign. They span 37, or 20% of their mean size.", "at_the_fault_r2SCAN": {"energy_for_each_cell_of_the_plane_meV": 102.6, "area_of_that_cell_ang2": 8.51, "on_the_coarser_mesh_mJ_per_m2": 193, "expansion_along_the_normal_ang": 0.05, "layers_by_cubic_or_hexagonal_stacking": "hhhhchhhh", "nearest_inequivalent_atoms": [{"element": "Hf", "height_ang": -5.15, "stacking": "hexagonal", "neighbours_ang": "3 Hf at 3.123, 6 Hf at 3.135, 3 Hf at 3.151"}, {"element": "Hf", "height_ang": -2.57, "stacking": "hexagonal", "neighbours_ang": "6 Hf at 3.135, 3 Hf at 3.141, 3 Hf at 3.151"}, {"element": "Hf", "height_ang": 0.0, "stacking": "cubic", "neighbours_ang": "6 Hf at 3.135, 6 Hf at 3.141"}]}, "perfect_crystal_r2SCAN": {"space_group": "P6_3/mmc (194)", "unstrained_cell_to_which_the_indices_refer": {"a_ang": 3.198, "b_ang": 3.198, "c_ang": 5.047, "alpha": 90.0, "beta": 90.0, "gamma": 120.0}, "bulk_modulus_at_fixed_shape_and_sites_GPa": 110, "stress_xx_yy_zz_GPa_tension_positive": [-4.7, -4.7, 0.0], "atoms": [{"element": "Hf", "neighbours_ang": "12 Hf at 3.133"}]}, "structure_r2SCAN": {"space_group": "R-3m (166)", "cell_ang": [[3.135, 0.0, 0.0], [1.567, 2.715, 0.0], [-1.567, 0.905, 23.063]], "atoms_ang": ["Hf 0.000 0.000 -0.028", "Hf 3.135 1.810 2.535", "Hf 1.567 2.715 5.080", "Hf 3.135 1.810 7.660", "Hf 1.567 2.715 10.227", "Hf 1.567 0.905 12.795", "Hf 1.567 2.715 15.374", "Hf 1.567 0.905 17.919", "Hf 1.567 2.715 20.482"]}, "run_times": ["r²SCAN relaxation of the perfect crystal, in the DFT code (2 atoms): 20 s on 8 vCPUs (AMD EPYC).", "r²SCAN relaxation of a fault, with single points of it and of the perfect crystal, in the DFT code (9 atoms): 134 s on 16 vCPUs (AMD EPYC 9R45).", "PBEsol search for the perfect crystal's volume, in the DFT code (2 atoms): 12 s on 8 vCPUs (Intel Xeon).", "PBEsol single points on r²SCAN's structures, in the DFT code (9 atoms): 116 s on 16 vCPUs (Intel Xeon 6975P-C).", "RPBE search for the perfect crystal's volume, in the DFT code (2 atoms): 15 s on 8 vCPUs (Intel Xeon).", "RPBE single points on r²SCAN's structures, in the DFT code (9 atoms): 119 s on 16 vCPUs (Intel Xeon 6975P-C).", "LDA search for the perfect crystal's volume, in the DFT code (2 atoms): 11 s on 8 vCPUs (Intel Xeon).", "LDA single points on r²SCAN's structures, in the DFT code (9 atoms): 104 s on 16 vCPUs (Intel Xeon 6975P-C)."]}